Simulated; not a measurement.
{"material": "In(101) on BN(110) (zinc blende structure)", "family": "metal films on covalent crystals", "design": {"metal": "In(101)", "substrate": "cBN(110)"}, "interface": "In(101) on BN(110) (zinc blende structure)", "metal_structure": "body-centred tetragonal", "model": "A clean film on a clean face, at 0 K. It is strained to a common cell with at least six of its atoms to a layer, and never to a smaller one or a multiple of that, even where the two lattices match, so it usually meets the face at many different sites. The work of adhesion is the work to part them, or twice the metal's surface energy if that is less. The contact angle follows from it by the Young–Dupré equation.", "method": "r²SCAN+rVV10 with PAW at 450 eV, in the DFT code. The learned potential PET-MAD searched for the face's reconstruction and the film's placing, and DFT relaxed the lowest that it found, with the ceramic's lower half held and the film's outer layers rigid. There is no dipole correction. Each material's crystal and surface energy, and an insulator's band edges, were calculated once beforehand, and aren't among this design's timed runs.", "check_against_measurements": {"summary": "This method failed its check. The work of adhesion was compared with published wetting, mostly read at second hand. Nearly all is of liquid drops, whose works were divided by 0.78, the median ratio of the liquids' measured tensions to the calculated surface energies. On 27 pairs, changes were 0.65 J/m² off, where 0.45 was allowed and predicting none gives 0.61, and the values were 0.7 J/m² too high on average, perhaps because the measured faces were oxidised. Changes of metal on one crystal were 0.44 off, against 0.70, and changes of crystal 0.92, against 0.36. The angle was not scored, and the height and the barrier are unchecked. Only six of the listed crystals were compared, and no film of Sb, Bi or a compound.", "properties": {}}, "work_of_adhesion_J_per_m2": 0.49, "work_to_part_J_per_m2": 0.49, "work_to_part_before_sides_relax_J_per_m2": 0.73, "work_to_part_by_PET_MAD_J_per_m2": 0.28, "given_back_as_sides_relax_J_per_m2": {"film": 0.06, "ceramic": 0.18}, "contact_angle_degrees": 93, "metal_surface_energy_J_per_m2": 0.52, "ceramic_surface_energy_mean_of_both_faces_J_per_m2": 3.31, "first_layer_above_highest_ceramic_atom_angstrom": 2.72, "first_layer_to_nearest_ceramic_atom": {"In–B": {"least_angstrom": 2.47, "mean_angstrom": 3.24, "film_atoms": 8, "film_atoms_near_the_least": 1, "near_means_within_angstrom": 0.35}, "In–N": {"least_angstrom": 2.67, "mean_angstrom": 3.02, "film_atoms": 8, "film_atoms_near_the_least": 4, "near_means_within_angstrom": 0.35}}, "in_the_top_angstrom_of_a_cell_of_the_bare_face": "1 N and 1 B", "area_angstrom2": 73.6, "film_principal_strains": [-0.0129, -0.0191], "angle_as_laid_between_film_shortest_in_plane_bond_and_face_shortest_repeat_degrees": 45.3, "k_mesh": [3, 3, 1], "electron_barrier_with_HSE06_edges_eV": 2.09, "ceramic_HSE06_gap_on_its_mesh_eV": 5.8, "barrier_range_over_the_middle_atoms_eV": 0.36, "barrier_definition": "The bulk's HSE06 conduction edge, lined up on the electrostatic potential at the slab's middle atoms, less the slab's r²SCAN+rVV10 Fermi level. The range is the span of those atoms' line-ups. That span is between single sites of a thin, relaxed slab, and isn't the mean's error. In 173 test designs the innermost atoms alone moved the mean by at most about 0.25 eV.", "bulk_HSE06_and_r2SCAN_edges_seconds_on_16_CPUs": 7, "structure_relaxed_by_PET_MAD": {"cell_angstrom": [[-7.651, -3.607, 0.0], [5.101, -7.213, 0.0], [0.0, 0.0, 30.094]], "elements": ["B", "B", "B", "B", "B", "B", "B", "B", "N", "N", "N", "N", "N", "N", "N", "N", "B", "B", "B", "B", "B", "B", "B", "B", "N", "N", "N", "N", "N", "N", "N", "N", "B", "B", "B", "B", "B", "B", "B", "B", "N", "N", "N", "N", "N", "N", "N", "N", "B", "B", "B", "B", "B", "B", "B", "B", "N", "N", "N", "N", "N", "N", "N", "N", "B", "B", "B", "B", "B", "B", "B", "B", "N", "N", "N", "N", "N", "N", "N", "N", "B", "B", "B", "B", "B", "B", "B", "B", "N", "N", "N", "N", "N", "N", "N", "N", "B", "B", "B", "B", "B", "B", "B", "B", "N", "N", "N", "N", "N", "N", "N", "N", "In", "In", "In", "In", "In", "In", "In", "In", "In", "In", "In", "In", "In", "In", "In", "In", "In", "In", "In", "In", "In", "In", "In", "In", "In", "In", "In", "In", "In", "In", "In", "In"], "positions_angstrom": [[-3.825, -1.991, 5.712], [-1.275, -5.598, 5.712], [-1.275, -1.991, 5.712], [1.276, -5.598, 5.712], [1.276, -1.991, 5.712], [-1.275, -9.204, 5.712], [3.826, -5.598, 5.712], [-3.825, -5.598, 5.712], [-5.1, -2.654, 5.5], [-2.55, -6.26, 5.5], [-2.55, -2.654, 5.5], [0.0, -6.26, 5.5], [0.0, -2.654, 5.5], [-2.55, -9.867, 5.5], [2.551, -6.26, 5.5], [-5.1, -6.26, 5.5], [-5.1, -3.619, 6.72], [-2.55, -7.226, 6.72], [-2.55, -3.619, 6.72], [0.0, -7.226, 6.72], [0.0, -3.619, 6.72], [0.0, -0.013, 6.72], [2.55, -7.226, 6.72], [2.55, -3.619, 6.72], [1.275, -8.102, 6.745], [-1.275, -4.495, 6.745], [-1.275, -0.888, 6.745], [1.275, -4.495, 6.745], [-6.375, -4.495, 6.745], [-1.275, -8.102, 6.745], [-3.825, -8.102, 6.745], [-3.825, -4.495, 6.745], [-3.825, -1.813, 8.065], [-1.275, -5.42, 8.065], [-1.275, -1.813, 8.065], [1.275, -5.42, 8.065], [1.275, -1.813, 8.065], [-1.275, -9.027, 8.065], [3.826, -5.42, 8.065], [-3.825, -5.42, 8.065], [-5.1, -2.712, 8.053], [-2.55, -6.318, 8.053], [-2.55, -2.712, 8.053], [0.0, -6.318, 8.053], [0.0, -2.712, 8.053], [-2.55, -9.925, 8.053], [2.55, -6.318, 8.053], [-5.1, -6.318, 8.053], [-5.101, -3.607, 9.327], [-2.55, -7.213, 9.327], [-2.55, -3.607, 9.327], [0.0, -7.213, 9.327], [0.0, -3.607, 9.327], [0.0, 0.0, 9.327], [2.55, -7.213, 9.327], [2.55, -3.607, 9.327], [1.275, -8.115, 9.327], [-1.275, -4.508, 9.327], [-1.275, -0.902, 9.327], [1.275, -4.508, 9.327], [-6.376, -4.508, 9.327], [-1.275, -8.115, 9.327], [-3.826, -8.115, 9.327], [-3.826, -4.508, 9.327], [-3.826, -1.804, 10.576], [-1.274, -5.414, 10.575], [-1.277, -1.806, 10.574], [1.276, -5.413, 10.576], [1.276, -1.807, 10.574], [-1.274, -9.02, 10.576], [3.824, -5.414, 10.576], [-3.826, -5.412, 10.575], [-5.101, -2.702, 10.61], [-2.55, -6.309, 10.617], [-2.551, -2.701, 10.61], [-0.001, -6.309, 10.613], [-0.0, -2.702, 10.615], [-2.551, -9.915, 10.615], [2.55, -6.309, 10.611], [-5.1, -6.309, 10.61], [-5.101, -3.594, 11.905], [-2.551, -7.214, 11.9], [-2.55, -3.595, 11.906], [0.001, -7.206, 11.911], [0.002, -3.607, 11.899], [-0.001, 0.003, 11.9], [2.548, -7.202, 11.909], [2.551, -3.596, 11.906], [1.274, -8.084, 11.92], [-1.275, -4.477, 11.919], [-1.275, -0.87, 11.916], [1.278, -4.476, 11.919], [-6.376, -4.477, 11.914], [-1.277, -8.085, 11.923], [-3.823, -8.085, 11.922], [-3.824, -4.476, 11.914], [-3.828, -1.974, 12.93], [-1.263, -5.567, 12.932], [-1.29, -1.963, 12.927], [1.282, -5.578, 12.932], [1.289, -1.962, 12.925], [-1.263, -9.185, 12.933], [3.816, -5.578, 12.936], [-3.838, -5.564, 12.927], [-5.099, -2.637, 13.167], [-2.552, -6.232, 13.194], [-2.551, -2.634, 13.17], [0.002, -6.234, 13.176], [0.0, -2.628, 13.183], [-2.548, -9.852, 13.193], [2.552, -6.242, 13.168], [-5.1, -6.235, 13.166], [-0.306, -8.95, 16.57], [-2.533, -10.751, 15.657], [0.004, -12.631, 16.576], [-5.392, -14.207, 16.312], [-2.563, -13.835, 15.662], [0.391, -16.133, 16.504], [2.474, -14.115, 15.62], [-7.53, -9.572, 16.163], [-6.316, -12.876, 19.181], [-1.025, -11.473, 19.193], [2.297, -12.464, 19.121], [-3.187, -13.841, 19.037], [-0.038, -14.622, 19.162], [3.114, -15.54, 19.147], [-2.169, -16.985, 19.212], [-4.079, -10.712, 19.034], [-8.17, -11.1, 21.895], [-2.75, -9.748, 21.895], [0.438, -10.649, 21.895], [-4.982, -12.002, 21.895], [-1.794, -12.904, 21.895], [1.394, -13.805, 21.895], [-4.025, -15.158, 21.895], [-0.838, -16.059, 21.895], [-0.81, -9.428, 24.594], [-3.041, -11.682, 24.594], [0.147, -12.584, 24.594], [-5.273, -13.937, 24.594], [-2.085, -14.838, 24.594], [1.103, -15.74, 24.594], [3.335, -13.486, 24.594], [-6.229, -10.781, 24.594]]}, "structure_relaxed_by_DFT": {"cell_angstrom": [[-7.651, -3.607, 0.0], [5.101, -7.213, 0.0], [0.0, 0.0, 30.094]], "elements": ["B", "B", "B", "B", "B", "B", "B", "B", "N", "N", "N", "N", "N", "N", "N", "N", "B", "B", "B", "B", "B", "B", "B", "B", "N", "N", "N", "N", "N", "N", "N", "N", "B", "B", "B", "B", "B", "B", "B", "B", "N", "N", "N", "N", "N", "N", "N", "N", "B", "B", "B", "B", "B", "B", "B", "B", "N", "N", "N", "N", "N", "N", "N", "N", "B", "B", "B", "B", "B", "B", "B", "B", "N", "N", "N", "N", "N", "N", "N", "N", "B", "B", "B", "B", "B", "B", "B", "B", "N", "N", "N", "N", "N", "N", "N", "N", "B", "B", "B", "B", "B", "B", "B", "B", "N", "N", "N", "N", "N", "N", "N", "N", "In", "In", "In", "In", "In", "In", "In", "In", "In", "In", "In", "In", "In", "In", "In", "In", "In", "In", "In", "In", "In", "In", "In", "In", "In", "In", "In", "In", "In", "In", "In", "In"], "positions_angstrom": [[-3.825, -1.991, 5.712], [-1.275, -5.598, 5.712], [-1.275, -1.991, 5.712], [1.276, -5.598, 5.712], [1.276, -1.991, 5.712], [-1.275, -9.204, 5.712], [3.826, -5.598, 5.712], [-3.825, -5.598, 5.712], [-5.1, -2.654, 5.5], [-2.55, -6.26, 5.5], [-2.55, -2.654, 5.5], [0.0, -6.26, 5.5], [0.0, -2.654, 5.5], [-2.55, -9.867, 5.5], [2.551, -6.26, 5.5], [-5.1, -6.26, 5.5], [-5.1, -3.619, 6.72], [-2.55, -7.226, 6.72], [-2.55, -3.619, 6.72], [0.0, -7.226, 6.72], [0.0, -3.619, 6.72], [0.0, -0.013, 6.72], [2.55, -7.226, 6.72], [2.55, -3.619, 6.72], [1.275, -8.102, 6.745], [-1.275, -4.495, 6.745], [-1.275, -0.888, 6.745], [1.275, -4.495, 6.745], [-6.375, -4.495, 6.745], [-1.275, -8.102, 6.745], [-3.825, -8.102, 6.745], [-3.825, -4.495, 6.745], [-3.825, -1.813, 8.065], [-1.275, -5.42, 8.065], [-1.275, -1.813, 8.065], [1.275, -5.42, 8.065], [1.275, -1.813, 8.065], [-1.275, -9.027, 8.065], [3.826, -5.42, 8.065], [-3.825, -5.42, 8.065], [-5.1, -2.712, 8.053], [-2.55, -6.318, 8.053], [-2.55, -2.712, 8.053], [0.0, -6.318, 8.053], [0.0, -2.712, 8.053], [-2.55, -9.925, 8.053], [2.55, -6.318, 8.053], [-5.1, -6.318, 8.053], [-5.101, -3.607, 9.327], [-2.55, -7.213, 9.327], [-2.55, -3.607, 9.327], [0.0, -7.213, 9.327], [0.0, -3.607, 9.327], [0.0, 0.0, 9.327], [2.55, -7.213, 9.327], [2.55, -3.607, 9.327], [1.275, -8.115, 9.327], [-1.275, -4.508, 9.327], [-1.275, -0.902, 9.327], [1.275, -4.508, 9.327], [-6.376, -4.508, 9.327], [-1.275, -8.115, 9.327], [-3.826, -8.115, 9.327], [-3.826, -4.508, 9.327], [-3.823, -1.816, 10.594], [-1.273, -5.416, 10.594], [-1.275, -1.807, 10.62], [1.278, -5.421, 10.59], [1.272, -1.816, 10.592], [-1.274, -9.03, 10.589], [3.827, -5.424, 10.586], [-3.826, -5.418, 10.591], [-5.102, -2.714, 10.602], [-2.548, -6.315, 10.603], [-2.55, -2.71, 10.608], [0.001, -6.318, 10.6], [0.0, -2.71, 10.604], [-2.549, -9.925, 10.6], [2.552, -6.319, 10.599], [-5.1, -6.317, 10.598], [-5.106, -3.625, 11.931], [-2.546, -7.224, 11.921], [-2.548, -3.603, 11.94], [0.005, -7.229, 11.922], [0.002, -3.607, 11.93], [-0.011, -0.023, 11.921], [2.562, -7.236, 11.923], [2.553, -3.62, 11.919], [1.277, -8.107, 11.908], [-1.273, -4.489, 11.91], [-1.273, -0.899, 11.91], [1.279, -4.498, 11.898], [-6.38, -4.504, 11.914], [-1.274, -8.102, 11.905], [-3.821, -8.096, 11.896], [-3.825, -4.496, 11.906], [-3.834, -1.986, 12.959], [-1.264, -5.576, 12.951], [-1.266, -1.881, 13.177], [1.28, -5.581, 12.948], [1.283, -2.005, 12.957], [-1.276, -9.195, 12.948], [3.821, -5.567, 12.938], [-3.824, -5.589, 12.942], [-5.112, -2.66, 13.148], [-2.543, -6.258, 13.154], [-2.57, -2.671, 13.17], [0.006, -6.267, 13.141], [0.023, -2.69, 13.158], [-2.559, -9.855, 13.143], [2.555, -6.254, 13.138], [-5.085, -6.272, 13.143], [-1.295, -9.582, 16.271], [-3.651, -11.317, 15.217], [-0.278, -12.538, 16.219], [-5.551, -14.056, 15.743], [-2.43, -14.718, 15.64], [0.607, -15.724, 16.208], [2.922, -13.617, 15.951], [-6.778, -10.874, 15.966], [-6.868, -12.798, 18.794], [-1.491, -11.512, 18.876], [1.768, -12.312, 18.81], [-3.649, -13.73, 18.543], [-0.488, -14.652, 18.846], [2.668, -15.466, 18.86], [-2.708, -16.844, 18.768], [-4.563, -10.671, 18.687], [-8.164, -11.683, 21.427], [-2.745, -10.33, 21.427], [0.443, -11.232, 21.427], [-4.976, -12.585, 21.427], [-1.788, -13.486, 21.427], [1.399, -14.388, 21.427], [-4.02, -15.74, 21.427], [-0.832, -16.642, 21.427], [-0.804, -10.011, 24.126], [-3.036, -12.265, 24.126], [0.152, -13.167, 24.126], [-5.267, -14.519, 24.126], [-2.079, -15.421, 24.126], [1.108, -16.323, 24.126], [3.34, -14.068, 24.126], [-6.224, -11.364, 24.126]]}, "run_times": ["search of a film's placings with PET-MAD (144 atoms): 99 s on 16 vCPUs (AMD EPYC).", "r²SCAN+rVV10 relaxation of a slab, 5 runs (32 to 144 atoms): 26 to 1,070 s each on 16 vCPUs (AMD EPYC, Intel Xeon).", "r²SCAN+rVV10 levels of a slab (144 atoms): 130 s on 16 vCPUs (Intel Xeon)."]}